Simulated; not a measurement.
{"formula": "Ba3GeO5", "space_group": "R3m", "property": "spin–orbit splittings at the band edges", "method": {"name": "r²SCAN with spin–orbit coupling", "program": "dft", "known_error": "In our tests on 11 semiconductors with no atom heavier than tellurium, r²SCAN's split-off energies were typically 5% under the measured ones (in Carrier and Wei, arXiv:cond-mat/0403409), while its gaps are usually too narrow, and its spin splittings have had only one test against measurement (Sakano et al., arXiv:1205.3005)."}, "notes": ["The bands, and so the gap, were made self-consistent with spin–orbit coupling, with no atom moved.", "The remaining notes are on the crystal's structure and ground state.", "The gap in r²SCAN is typically 20 to 30% too narrow, by our tests."], "values": {"r²SCAN_gap_without_the_coupling_eV": 3.16, "r²SCAN_gap_with_the_coupling_eV": 3.15, "valence_top_at": "Γ", "conduction_bottom_at": "Γ", "valence_spin_splitting_meV": 0, "valence_spin_splitting_coefficient_α_eV_Å": "under 0.05", "conduction_spin_splitting_meV": 0, "conduction_spin_splitting_coefficient_α_eV_Å": "under 0.05"}, "structure": {"cell": {"a": 7.97, "c": 28.651}, "sites": [["Ba", "9b", 0.1569, 0.8431, 0], ["Ba", "9b", 0.1709, 0.8291, 0.7739], ["Ba", "9b", 0.1718, 0.8282, 0.5516], ["Ge", "3a", 0, 0, 0.226], ["Ge", "3a", 0, 0, 0.443], ["Ge", "3a", 0, 0, 0.6618], ["O", "3a", 0, 0, 0.0584], ["O", "3a", 0, 0, 0.288], ["O", "3a", 0, 0, 0.5042], ["O", "3a", 0, 0, 0.6004], ["O", "3a", 0, 0, 0.8185], ["O", "3a", 0, 0, 0.9421], ["O", "9b", 0.1208, 0.8792, 0.6819], ["O", "9b", 0.2122, 0.7878, 0.0898], ["O", "9b", 0.2125, 0.7875, 0.872]], "relaxed_in": "r²SCAN", "starting_structure": "a calculated one from the Materials Project"}, "ground_state": {"method": "r²SCAN", "program": "dft", "energy_above_hull_meV_per_atom": 60, "magnetic_order": "none"}, "notes_on_the_results": {"notes": ["Without the coupling, the valence edge at Γ has three levels within 144 meV. With it, the second pair of levels there lies 13 meV lower than the first, and the third 151 meV lower. The closest fit to one threefold level has a split-off energy of 20 meV. That doesn't count as a value, since unrelated levels can fit so small an energy by chance.", "Without the coupling, the conduction edge isn't a threefold level that lies clear of the other bands, so it gets no split-off energy.", "Spins at the valence edge: the band's two branches lie within 1 meV of each other. Near Γ they have no splitting that is linear in k, or one with a coefficient under 0.05 eV Å. The fit gives about 0.007, which is too small to be resolved here.", "Spins at the conduction edge: the band's two branches lie within 1 meV of each other. Near Γ they have no splitting that is linear in k, or one with a coefficient under 0.05 eV Å. The fit gives about 0.005, which is too small to be resolved here.", "The remaining notes are on the crystal's structure and ground state.", "The crystal lies 60 meV per atom above another structure of this formula, one from the Materials Project in space group P4/ncc."]}, "run_times": {"this_property": ["r²SCAN+SOC single point with band energies (27 atoms, 25 k-points, with a search for the band edges over many further k-points): 2.1 min on 16 vCPUs (AMD EPYC)."]}}